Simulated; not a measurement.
{"title": "HCl breaking the Si–Si back bond of (*Si)₂SiCl₂, on Si₀.₅Ge₀.₅(100)-(2×1), with one Cl on each dimer atom (after 1 HCl), at site 6", "sort": "cleavage of a back bond", "process": "chemical etching, by neutral molecules or atoms in a vacuum, with no ions, light or solvent", "equation": "(*Si)₂SiCl₂ + HCl(g) → (*Si)SiCl₃ + *SiH", "notation": "A star marks an atom that is bound to the rest of the solid, a dot a dangling bond, and (g) one molecule or atom in the gas.", "surface": "Si₀.₅Ge₀.₅(100)-(2×1), with one Cl on each dimer atom. The surface had already been through (*GeCl)(*Si)₂SiCl + HCl(g) → (*Si)₂SiCl₂ + *GeHCl. Each earlier step gave the lowest such product that a search found, whatever its barrier.", "molecules": ["HCl, hydrogen chloride"], "series": [{"series": "A molecule breaks one of a surface atom's bonds (the etchant: HCl; the proton's relay: none; the atom's end groups: Cl₂; the atom's bonds to the solid: 2; the earlier steps: 1 × HCl; the kind of bond: one to the solid)", "what_changes": "the surface and its site, and where an atom has unlike bonds the one that breaks", "here": "Si₀.₅Ge₀.₅(100)-(2×1), with one Cl on each dimer atom; site 6; (*Si)₂SiCl₂; bond to *Si (a back bond)"}, {"series": "A molecule breaks one of a surface atom's bonds (the etchant: HCl; the proton's relay: none; the surface: Si₀.₅Ge₀.₅(100)-(2×1), with one Cl on each dimer atom; the site: 6; the atom's end groups at first: Cl; the kind of bond: one to the solid; the earlier steps' gas: HCl)", "what_changes": "the number of earlier steps on that atom, and where an atom has unlike bonds the one that breaks", "here": "1, (*Si)₂SiCl₂, bond to *Si (a back bond)"}], "method": {"slab": "The slab was cut from the bulk crystal, with 7 atomic layers and an H-capped back. The lowest 2 layers and their H are held. For this record DFT relaxed all but the 32 held atoms of the slab's 82 (Ge₂₈Si₂₈H₁₇Cl₉), in a periodic cell of 11.07 by 11.07 Å at 90° (1.22 nm²) that is 27.5 Å high. The cell's sides and the held atoms' places were set beforehand, with our DFT code, another plane-wave PAW code.", "dft": "Plane-wave PAW DFT in VASP 6.6.1, with a cutoff of 500 eV, a 2×2 mesh of k-points shifted from Γ by 0.5 and 0.5 of a step, Gaussian smearing of 0.01 eV and a dipole correction. Each gas is one molecule in a box, at the same cutoff. The PAW datasets are VASP's Cl_h, Ge_GW, H_GW and Si, whose projectors are applied in real space on slabs. Structures were converged on r²SCAN+rVV10's own forces, to 0.03 eV/Å unless a doubt says otherwise, by our optimiser, in which a learned potential only chooses the next point. A few later relaxations took BFGS steps instead. Each energy is then a single point from a fresh start, with its total moment held at a whole number. Where a closed shell on a slab had orbitals that polarise easily, or a narrow gap, a start with opposed moments was tried too, and a triplet if that won, if the gap was narrow or, in r²SCAN+rVV10, if one atom had filled and empty levels close together. A molecule with a small gap was tried at other total moments. Other methods began from r²SCAN+rVV10's moments, and on a slab kept an open shell's total. The lowest state is given, and that search can miss a lower one. The values in HSE06-D3(BJ), rev-vdW-DF2 and RPBE are such single points on r²SCAN+rVV10's structures, and not those methods' own minima or saddles. RPBE has no dispersion term, so can put a state that dispersion binds, as it does a large adsorbed molecule, far too high. Short launches in RPBE start each run, seed its spins, and print the charges of r²SCAN+rVV10's orbitals, which they then hold still. Their energies and forces, of which VASP can warn, aren't used. HSE06's exact exchange is on VASP's coarser grid (PRECFOCK = Fast), which by an estimate puts about 1% of such cases off by 0.02 to 0.05 eV, or over 10% of a small value.", "search": "Paths were searched with the potential PET-MAD (PET-MAD-S 1.6, learned from r²SCAN without spin), with D3(BJ) added. From 2 choices of reacting atoms it relaxed 96 poses with the bonds half made, tried to climb from 2 of them to saddles, and drove the bonds from 10 other starts, and found 11 paths, repeats included. 3 of the lowest paths were then tried in DFT. The record gives one that runs downhill from the gas if there is one, and otherwise the lowest, preferring those without side reactions. Each saddle has a negative curvature in DFT, and was followed down on both sides. A lower path, or another reaction altogether, may exist. Any barrier between the gas and the path's start wasn't searched for in DFT. Beside those counts, a second search from 22 new starts, with another learned potential, offered DFT two further paths. The path that is given came from it. The lowest product was also sought by a second search, from new starts. DFT also relaxed another form of the surface before the step, which was built by exchanging the places of unlike groups on one or two atoms.", "clusters": "A value “on a cluster” is the slab's in HSE06-D3(BJ), plus the named method's less HSE06-D3(BJ)'s on H16Cl4Ge2Si7, which is cut from each structure around the reacting atoms, with H on its 15 cut bonds. A gas is its own cluster. Those runs are PySCF's, all-electron and scalar-relativistic (X2C), with density fitting and no counterpoise correction. The functionals are in x2c-TZVPPall with added diffuse functions, and the VV10 and rVV10 terms are evaluated on densities that were converged without them. Whatever the cluster leaves out, such as most of a molecule's binding by dispersion, stays the hybrid's. As a test of the cut, the change from r²SCAN+rVV10 to HSE06-D3(BJ) in the barrier differs by 0.02 eV between cluster and slab, or 1% of that value. In six steps of deposition, ωB97M-V's values on a cluster lay a mean 0.07 eV (6%) from its values on the whole slab in our DFT code, mostly binding more, and 0.19 eV (25%) for one adsorption.", "zero_point_terms": "They are harmonic, from the vibrations of 10 atoms at and around the reacting bonds, with all the others held. DFT's are from central differences of 0.03 Å, which soften the turning of an X–H, so that a free H₂'s or HF's reads up to about 200i cm⁻¹. "}, "known_errors": ["Where 17 saddles from the same search were set against experiments, mostly for small molecules on silicon and metals, r²SCAN+rVV10's energy from the gas was off by 0.38 eV on average (70% of their mean size), and too low in 16. Against seven measured activation energies of eliminations from silanes, halodisilanes and germanes in the gas, r²SCAN+rVV10 with zero-point terms was off by 0.18 eV on average (8%), and missed our mark on the changes between like reactions (0.28 eV off, or about 100% of their mean size). On those molecules ωB97M-V (7%) and CCSD(T) (5%) met our marks. The highest step of one atom's removal didn't predict the measured activation energies of eight whole etches of Si and SiO₂, and missed our mark. Three of those, all by halogens or their atoms, had a stage for which no path to a stable product was found, and the other five were off by 0.8 eV on average (about 80%). These checks, and any counts of repeated searches, are from calculations in our DFT code, another code. The quickest 26 of 28 steps that were searched afresh in both codes had the same sort of outcome, though in one a search found only a part of the path. Their r²SCAN+rVV10 barriers and other energies differed by a mean 0.018 eV (under 2%), and by at most 0.05 eV but for two reaction energies (0.13 and 0.28 eV), whose searches probably found different products. The other 2 weren't compared.", "In a random 44 steps with a whole barrier, a harder search from another seed moved that by a mean 0.04 eV (3%), and lowered no highest saddle by over 0.05 eV, but in two it found only a barrier 0.3 or 0.5 eV (5 or 48%) higher. Of eight with a partial or stray path, it lowered one by 1.05 eV (75% of those barriers' mean). Of 11 with no barrier, it gave a saddle in one. ", "Energies are electronic ones, extrapolated to no smearing, with no zero-point, thermal or entropy terms and no spin–orbit coupling. They hold for this slab and coverage, and the slab's size wasn't varied for this case.", "A surface that earlier steps prepared may not be in its lowest form. "], "doubts": ["The alloy is one random arrangement, with each layer half Ge and every dimer Si–Ge, whereas Ge gathers at a real face.", "Some of these results are doubtful; see the notes after them."], "reacting_bonds": {"mechanism_searched": "The reacting Si atom gains Cl, and the Si atom from which it parts gains H.", "site_and_mechanism": "directly", "bonds_to_form": ["Si55–Cl83", "Si48–H84"], "bonds_to_break": ["Cl83–H84", "Si55–Si48"]}, "outcome": "One saddle was found on the path.", "values": [{"quantity": "barrier, with further reactions"}, {"quantity": "saddle's energy from the gas, with further reactions"}, {"quantity": "reverse barrier, with further reactions"}, {"quantity": "largest rise, with further reactions"}, {"quantity": "adsorption energy", "definition": "The energy of the path's start less that of the reactants apart. It's negative where the gas binds, before it reacts. Only places near the reacting sites were searched.", "eV": {"r²SCAN+rVV10": -0.18, "HSE06-D3(BJ)": -0.18, "rev-vdW-DF2": -0.17, "RPBE": 0.07, "ωB97M-V on a cluster": -0.17}, "agreement": "The slab's 3 methods with dispersion agree on the sign, and span 0.01 eV, or 6% of r²SCAN+rVV10's value. RPBE, without dispersion, has the opposite sign to r²SCAN+rVV10.", "zero_point_term_to_add_eV": {"r²SCAN+rVV10": 0.01}}, {"quantity": "reaction energy, with further reactions"}, {"quantity": "reaction energy to the lowest product found"}, {"quantity": "reaction energy, from a lower form of the surface"}], "notes": ["Where two minima follow each other on the path, the saddle between them wasn't located. They can differ in conformation or in bonding.", "Si55–Si48 parted between intermediate 1 and the path's end, along a rough scan that rose by 0.03 eV at most and stayed below the highest saddle.", "No rate is given, since the barrier or the vibrations that were calculated don't support one."], "states": {"about": "All of these are r²SCAN+rVV10's, unless a key names another method. An atom's number is its place in the cell, and a bonded neighbour is any atom within about 1.3 times the sum of the covalent radii, which at a saddle can be a mere contact. Energies count from the surface before the step, with any arriving gas far away. An imaginary wavenumber is from DFT's curvature along a direction that the optimiser's model gave, so its size is roughly a lower limit. Stiff vibrations are the harmonic ones above 1300 cm⁻¹, of the atoms around the reacting bonds alone. A slab's gap and edges are those of the whole thin slab at its k-points, surface states and underside included, so they aren't the material's own. Those points omit Γ, so they can overstate even the slab's gap, and serve only to compare states. Where a molecule has no bound empty level, its LUMO is a state of its box. The dipole is the whole cell's, and is positive where its positive end is on top. Bader's charges are left out where their basins were doubtful, and on a slab with covalent bonds between like atoms, where their signs can mislead. Hirshfeld's are on another scale, and are usually several times smaller. ", "in_order": [{"state": "the surface before the step", "is": "a minimum", "lengths_Å": {"Si55–Si48": 2.38}, "bonded_neighbours_Å": {"Si48": "Si35 2.37, Si55 2.38, Si40 2.41, Ge56 2.41", "Si55": "Cl81 2.06, Cl79 2.07, Si47 2.36, Si48 2.38"}, "hirshfeld_charges_e": {"Si48": 0.0, "Si55": 0.17}, "gap_eV": {"r²SCAN+rVV10": 1.53, "HSE06-D3(BJ)": 1.94}, "band_edges_from_the_vacuum_eV": {"r²SCAN+rVV10": {"highest_filled": -6.3, "lowest_empty": -4.77}, "HSE06-D3(BJ)": {"highest_filled": -6.59, "lowest_empty": -4.65}}, "dipole_e_Å": -0.9}, {"state": "the arriving gas", "is": "a molecule of HCl", "lengths_Å": {"Cl83–H84": 1.28}, "stiff_vibrations_per_cm": [2979], "bonded_neighbours_Å": {"Cl83": "H84 1.28", "H84": "Cl83 1.28"}, "hirshfeld_charges_e": {"Cl83": -0.11, "H84": 0.11}, "homo_lumo_gap_eV": {"r²SCAN+rVV10": 7.79, "HSE06-D3(BJ)": 8.3}}, {"state": "the path's start", "is": "a minimum", "energy_eV": -0.18, "lengths_Å": {"Si55–Cl83": 4.92, "Si48–H84": 4.74, "Cl83–H84": 1.28, "Si55–Si48": 2.38}, "stiff_vibrations_per_cm": [2912], "bonded_neighbours_Å": {"Si48": "Si35 2.37, Si55 2.38, Si40 2.40, Ge56 2.40", "Si55": "Cl81 2.06, Cl79 2.08, Si47 2.37, Si48 2.38", "Cl83": "H84 1.28", "H84": "Cl83 1.28"}, "hirshfeld_charges_e": {"Si48": 0.0, "Si55": 0.17, "Cl83": -0.12, "H84": 0.06}, "gap_eV": {"r²SCAN+rVV10": 1.53, "HSE06-D3(BJ)": 1.93}, "dipole_e_Å": -1.07}, {"state": "the saddle", "is": "a saddle", "energy_eV": 1.51, "lengths_Å": {"Si55–Cl83": 2.46, "Si48–H84": 1.74, "Cl83–H84": 1.79, "Si55–Si48": 2.46}, "angles_deg": {"H84–Cl83–Si55": 78, "Si48–Si55–Cl83": 75, "Cl83–H84–Si48": 115, "Si55–Si48–H84": 79}, "imaginary_wavenumber_per_cm": 749, "bonded_neighbours_Å": {"Si48": "H84 1.74, Si40 2.40, Si35 2.41, Si55 2.46, Ge56 2.72", "Si55": "Cl81 2.05, Cl79 2.11, Cl83 2.46, Si47 2.41, Si48 2.46", "Cl83": "Si55 2.46", "H84": "Si48 1.74, Ge56 1.93"}, "hirshfeld_charges_e": {"Si48": 0.05, "Si55": 0.19, "Cl83": -0.08, "H84": -0.02}, "gap_eV": {"r²SCAN+rVV10": 1.43, "HSE06-D3(BJ)": 1.83}, "dipole_e_Å": -0.92, "other_bonds_since_the_reactants": "Ge56–H84 formed"}, {"state": "intermediate 1", "is": "a minimum", "energy_eV": 1.0, "lengths_Å": {"Si55–Cl83": 2.16, "Si48–H84": 1.61, "Cl83–H84": 2.73, "Si55–Si48": 2.52}, "other_bonds_since_the_reactants": "Ge56–H84 formed, and Si48–Ge56 parted"}, {"state": "the path's end", "is": "a minimum", "energy_eV": 0.75, "lengths_Å": {"Si55–Cl83": 2.04, "Si48–H84": 1.61, "Cl83–H84": 2.63, "Si55–Si48": 3.63}, "stiff_vibrations_per_cm": [1604], "bonded_neighbours_Å": {"Si48": "H84 1.61, Si35 2.35, Si40 2.36", "Si55": "Cl79 2.04, Cl83 2.04, Cl81 2.04, Si47 2.37", "Cl83": "Si55 2.04", "H84": "Si48 1.61, Ge56 1.73"}, "hirshfeld_charges_e": {"Si48": 0.03, "Si55": 0.25, "Cl83": -0.05, "H84": -0.07}, "gap_eV": {"r²SCAN+rVV10": 1.12, "HSE06-D3(BJ)": 1.5}, "dipole_e_Å": -0.8, "other_bonds_since_the_reactants": "Ge56–H84 formed, and Si48–Ge56 parted"}]}, "structures": {"about": "Positions in Å of the reacting groups and the atoms that hold them, with the vacuum along +z. The minima and saddles are r²SCAN+rVV10's. The slab is periodic in its plane, so two bonded atoms may be printed a cell apart.", "the path's start": "Si35 2.75 -0.04 12.42; Si40 0.02 2.76 12.60; Si47 -1.29 -1.43 13.98; Si48 1.43 1.28 13.87; Si55 0.06 -0.02 15.32; Ge56 3.27 2.18 15.13; Cl79 -1.31 1.41 15.93; Cl81 0.69 -0.55 17.20; Cl83 -0.20 2.58 19.49; H84 0.40 2.36 18.38", "the saddle": "Si35 2.76 -0.02 12.47; Si40 0.02 2.77 12.58; Si47 -1.26 -1.41 14.03; Si48 1.26 1.20 13.92; Si55 -0.30 0.21 15.54; Ge56 3.43 2.19 15.21; Cl79 -2.26 0.40 16.29; Cl81 0.66 -0.53 17.20; Cl83 0.06 2.52 16.31; H84 1.51 2.22 15.31", "the path's end": "Si35 2.76 0.01 12.39; Si40 0.06 2.76 12.49; Si47 -1.28 -1.36 14.16; Si48 0.99 0.92 13.64; Si55 -0.96 -0.51 16.35; Ge56 3.37 2.22 15.13; Cl79 -2.90 -0.19 16.91; Cl81 -0.13 -1.89 17.60; Cl83 -0.03 1.26 16.76; H84 1.79 1.56 14.89"}, "notes_on_the_results": {"doubts": ["The layer is crowded, with a Cl of the reacting atom 3.05 Å from another atom's, and the energies include that strain or its relief.", "By intermediate 1, Si48–Ge56 parted too. The equation doesn't show that, and the energies include it.", "By the path's end, Ge56–H84 formed too. The equation doesn't show that, and the energies include it."]}, "run_times": ["search for the lowest product with the learned potential PET-MAD and D3(BJ), 2 runs (82 to 84 atoms): 207 to 216 s each on 16 vCPUs (AMD EPYC).", "relaxations with the learned potential PET-MAD and D3(BJ) (82 atoms): 109 s on 8 vCPUs (AMD EPYC).", "search for the step's paths with the learned potential PET-MAD and D3(BJ) (84 atoms): 1,652 s on 16 vCPUs (AMD EPYC).", "starts for a second search with the learned potential PET-MAD and D3(BJ) (84 atoms): 215 s on 8 vCPUs (AMD EPYC).", "searches for saddles and their ends with a learned potential, and not DFT (84 atoms): 28 s on one shared H100.", "single points on a second search's paths with the learned potential PET-MAD and D3(BJ) (84 atoms): 60 s on 4 vCPUs (AMD EPYC).", "first guesses at the step's saddles with the learned potential PET-MAD and D3(BJ) (84 atoms): 229 s on 16 vCPUs (AMD EPYC).", "relaxations with a learned potential, and not DFT (84 atoms): 25 s on one shared H100.", "checks of the proposed structures with the learned potential PET-MAD and D3(BJ) (84 atoms): 23 s on 8 vCPUs (AMD EPYC).", "single points of a molecule or a capped cluster in HSE06-D3(BJ), ωB97M-V, r²SCAN+rVV10, in a triple-zeta basis, in PySCF, 4 runs (27 to 29 atoms): 372 to 506 s each on 16 vCPUs (AMD EPYC, Intel Xeon).", "single points of a molecule or a capped cluster in HSE06-D3(BJ), ωB97M-V, r²SCAN+rVV10, in a triple-zeta basis, in PySCF (2 atoms): 6 s on 8 vCPUs (AMD EPYC)."]}